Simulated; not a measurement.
{"formula": "BaBiBS4", "space_group": "C2/m", "property": "relaxed structure and formation energy", "method": {"name": "r²SCAN", "program": "dft", "known_error": "On compounds other than oxides and halides in our tests, it missed measured formation enthalpies by 0.06 eV per atom and volumes by 1.6% on average. Its competing phases and elements may have used any of our builds. Put on one zero, their energies agreed within 0.13 meV per atom in nine of ten, but about one magnetic run in fifty ended in another state."}, "notes": ["A learned potential took the relaxation's first steps, and DFT finished it. No distortion of lower symmetry was looked for, except any that an order of spins or orbitals brings, so the crystal may be unstable against one.", "The values with spin–orbit coupling rest on a further run, with no atom moved. All the others leave it out. In our tests on four compounds of Pb, formation energies lay 0.12 eV per atom below measured enthalpies on average without the coupling, and 0.03 below with it.", "The hull is built from a list of measured and predicted phases of these elements, in the same method. Most of those were relaxed by a learned potential and then loosely by DFT, which in a few left the potential's cell as it was.", "Without spin–orbit coupling, which lowers free atoms of Tl, Pb, Bi and Po, the cohesive energy is too high.", "A label such as S1 counts that element's sites, in the structure's order.", "Our list of phases has no other structure of this formula, so none was compared.", "Without spin–orbit coupling, the gap in r²SCAN of a compound of Pb, Bi or Po can be far wider than the real one, as it is in PbTe and Bi₂Te₃.", "With spin–orbit coupling a gap in r²SCAN is usually too narrow, so it needn't be nearer the real one than the gap without."], "values": {"formation_energy_eV_per_atom": -1.109, "energy_above_hull_meV_per_atom": 0, "cohesive_energy_eV_per_atom": 4.3, "band_gap_eV": 2.34, "gap_is_direct": false, "least_direct_gap_eV": 2.46, "density_g_per_cm3": 4.5, "volume_Å3_per_atom": 25.57, "magnetic_order": "none", "formation_energy_with_spin_orbit_eV_per_atom": -1.07, "band_gap_with_spin_orbit_eV": 2.03, "least_direct_gap_with_spin_orbit_eV": 2.19, "dimensions_of_bonding": 3, "is_polar": false, "nearest_neighbours_Å": {"B–S": 1.79, "Bi–S": 2.51, "Ba–S": 3.24}, "neighbours": {"Ba": "9 S at 3.24 to 3.47 Å", "Bi": "5 S (1 at 2.51, 2 at 2.69 and 2 at 3.18 Å) [3 more S at 3.77 Å]", "B": "3 S (1 at 1.79 and 2 at 1.81 Å)", "S1": "1 B at 1.79 Å, 2 Bi at 3.18 Å and 2 Ba at 3.24 and 3.25 Å", "S2": "1 Bi at 2.51 Å and 3 Ba (1 at 3.29 and 2 at 3.32 Å)", "S3": "1 B at 1.81 Å, 1 Bi at 2.69 Å (B–S–Bi 95°) and 2 Ba at 3.37 and 3.47 Å"}, "shortest_distances_of_other_pairs_Å": {"Bi–B": 3.38, "Bi–Bi": 3.95}, "lowest_mixture_of_other_formulas": [{"formula": "BaB2S4", "space_group": "Cc", "share_of_atoms": 0.5, "formation_energy_eV_per_atom": -1.154, "structure_is_from": "the Materials Project"}, {"formula": "BaBi2S4", "space_group": "P-6", "share_of_atoms": 0.5, "formation_energy_eV_per_atom": -1.057, "structure_is_from": "the Materials Project"}], "energy_above_that_mixture_meV_per_atom": -4}, "measured": ["Measured at an unlisted temperature: a = 14.989 Å, b = 6.246 Å, c = 7.559 Å and β = 101.60° (Geng et al., Inorganic Chemistry, 2010; COD 4316058). The relaxed volume is 3.3% larger. In the measured cell, the relaxed fractional coordinates put every atom within 0.05 Å of its measured place.", "Measured: band gap 2.34 eV (experimental value quoted from Geng et al.).", "Measured: volume 24.76 Å³/atom (293 K, diffraction)."], "structure": {"cell": {"a": 15.173, "b": 6.269, "c": 7.676, "beta": 101.29}, "sites": [["Ba", "4i", 0.1805, 0, 0.1905], ["Bi", "4i", 0.4515, 0, 0.2419], ["B", "4i", 0.1041, 0, 0.656], ["S", "4i", 0.0348, 0, 0.82], ["S", "4i", 0.3397, 0, 0.9546], ["S", "8j", 0.1395, 0.2477, 0.5708]], "relaxed_in": "r²SCAN", "before_relaxation": {"source": "a measured one from the Crystallography Open Database", "space_group": "C2/m", "cell": {"a": 14.989, "b": 6.246, "c": 7.559, "beta": 101.6}, "sites": [["Ba", "4i", 0.1809, 0, 0.1923], ["Bi", "4i", 0.4535, 0, 0.2427], ["B", "4i", 0.1031, 0, 0.6556], ["S", "4i", 0.0343, 0, 0.8195], ["S", "4i", 0.3411, 0, 0.9503], ["S", "8j", 0.1404, 0.2486, 0.5688]]}}, "notes_on_the_results": {"notes": ["Through its 9 S, Ba shares a face with 1 Bi, edges with 5 Ba, 2 Bi and 1 B, and corners with 2 Ba, 4 Bi and 4 B. Through its 5 S, Bi shares a face with 1 Ba, edges with 2 Ba and 2 B, and corners with 4 Ba and 2 Bi (Bi–S–Bi 160°). Through its 3 S, B shares edges with 1 Ba and 2 Bi, and corners with 4 Ba.", "The formation energy is relative to bcc Ba, rhombohedral Bi, α-rhombohedral B and orthorhombic S₈.", "The relaxed crystal is itself among the listed phases, one from the Materials Project, and the Materials Project or the COD lists a sample in its space group.", "No moments survive from a start with parallel spins.", "The band gap is indirect, from the zone-boundary point k = (1, 0, 0) to a point near k = (0.28, 0.5, −0.11). The least direct gap lies at the zone-boundary point k = (1, 0, 0). Here k is in the reciprocal axes of the conventional cell."]}, "run_times": {"relaxation_and_ground_state": ["r²SCAN single point, 3 runs (14 atoms): from 5 s (24 k-points) to 18 s (96 k-points) on 4 vCPUs (AMD EPYC), summing to 38 s.", "r²SCAN relaxation (14 atoms, 30 k-points, 7 steps): 11 s on 16 vCPUs (AMD EPYC).", "r²SCAN single point with band energies, 2 runs (14 atoms, 30 k-points): 8 s (bands at 79 k-points) and 10 s (bands at 83 k-points) on 16 vCPUs (AMD EPYC).", "r²SCAN+SOC single point with band energies, 2 runs (14 atoms, 24 k-points): 10 s (bands at 11 k-points) and 14 s (with a search for the band edges over many further k-points) on 16 vCPUs (AMD EPYC).", "Together these used 17 vCPU-minutes."]}}